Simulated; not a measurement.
{"material": "amorphous Be₂Tm₂O₅ on GaN", "family": "amorphous insulators on GaN and silicon carbide", "design": {"channel": "GaN", "host": "Tm", "guest": "Be", "share": 0.5, "nitrogen": 0}, "what": "one cell of amorphous Be₂Tm₂O₅", "formula": "Be26Tm26O65", "method": "Quenched from the melt with the learned potential PET-MAD, which also gave the vibrations, and relaxed with its cell in r²SCAN (our DFT code). The gap with vibrations is from one snapshot, so its difference from the gap at rest is noisy. A gap is at Γ. It passes over one filled level for every 20 anions, and up to as many empty ones that are spread over fewer than ten atoms. The optical permittivity is from r²SCAN in VASP.", "check_against_measurements": {"summary": "Barriers for holes were compared with 18 photoemission values from three groups, mostly of simple oxides on GaN. A change of insulator within one group's values was 0.63 eV off, against 1.03 eV for predicting no change, but among the metal oxides alone it was hardly better than predicting no change. Barriers for electrons failed the same check (1.6 eV off, no better than no change), and oxynitrides, the interface's own dipole and the other properties are unchecked.", "properties": {"barrier for holes": {"bar": "missed, with an error in a change of 0.63 eV, where 0.5 was allowed and predicting no change gives 1.03", "least_change_taken_as_resolved": "0.65 eV"}}, "failed": {"barrier for electrons": "an error in a change of 1.63 eV, against a bar of 0.50 and 1.60 for predicting no change"}}, "known_limit": "Against 12 measured cases on GaN and SiC, ten of this method's conduction edges were within about 0.8 eV, as often high as low. MgO's was about 3 eV too low, and that of an oxide of Al and Ti 1.5 eV too high. So a change in the barrier for electrons between insulators was no better than predicting none. Where our DFT code holds a lanthanide's 4f shell in the core, it uses pslibrary's PAW files with an added f projector. That projector was set by agreement with VASP, so a repeat in VASP isn't wholly independent.", "caveats": ["The learned potential treated Tm as Lu. DFT has Tm with its 4f shell in the core, so the edges leave out any 4f levels.", "By our own rule, a cell is partly crystallised if its cations' strongest Bragg peak is over half a perfect crystal's. Glassy ones have 0.15 to 0.4 of it, and some lie between.", "The hybrid's gaps of these glasses can miss those of real films by about 2 eV either way. Silica's is 9.9 eV against a measured 8.9 (Afanas'ev and Stesmans, 2000), and MgO's barriers on GaN are 2.3 eV for holes and 0.1 for electrons, against a measured 1.2 and 2.8 (Supardan and colleagues, 2019)."], "quench_ps": 14.7, "partly_crystallised": false, "density_g_cm3": 7.028, "optical_permittivity_zz": 3.383, "gap_ev": {"r2scan": 4.497, "hse06": 5.55, "dielectric_dependent_pbe0": 6.717, "dielectric_dependent_pbe0_with_vibrations": 6.339}, "cations": {"Be": {"anions_around": 3.692, "median_bond_angstrom": 1.619}, "Tm": {"anions_around": 6.615, "median_bond_angstrom": 2.248}}, "largest_force_left_ev_angstrom": 0.051, "structure_from_learned_potential": {"lattice_angstrom": [[10.999, 0.0, 0.0], [0.0, 10.999, 0.0], [0.0, 0.0, 10.999]], "sites_fractional": [["O", 0.8616, 0.2777, 0.3871], ["Be", 0.6479, 0.0999, 0.726], ["Tm", 0.1767, 0.8605, 0.8649], ["O", 0.5394, 0.5867, 0.7329], ["Be", 0.0108, 0.0623, 0.8356], ["O", 0.6975, 0.4461, 0.5964], ["Tm", 0.8716, 0.5426, 0.5539], ["Tm", 0.8468, 0.3021, 0.753], ["Tm", 0.3735, 0.4746, 0.6093], ["Tm", 0.4273, 0.7381, 0.7858], ["O", 0.2012, 0.4392, 0.9222], ["Be", 0.7191, 0.368, 0.159], ["O", 0.4645, 0.005, 0.149], ["Tm", 0.4237, 0.8213, 0.0711], ["O", 0.8002, 0.7544, 0.9219], ["O", 0.9659, 0.9418, 0.8883], ["Be", 0.986, 0.2932, 0.4542], ["Be", 0.2503, 0.5663, 0.8783], ["O", 0.6967, 0.1156, 0.3479], ["Tm", 0.9406, 0.5473, 0.1599], ["O", 0.9424, 0.035, 0.3763], ["O", 0.3308, 0.7016, 0.1847], ["O", 0.7174, 0.9895, 0.6571], ["O", 0.4933, 0.9866, 0.3884], ["O", 0.5047, 0.3588, 0.695], ["Tm", 0.9335, 0.615, 0.8549], ["O", 0.0485, 0.3788, 0.1412], ["O", 0.1355, 0.0553, 0.7635], ["Tm", 0.8249, 0.1118, 0.5108], ["O", 0.4889, 0.5793, 0.4947], ["O", 0.3846, 0.932, 0.885], ["Tm", 0.6531, 0.6281, 0.1449], ["O", 0.317, 0.3802, 0.4412], ["O", 0.272, 0.8158, 0.6727], ["O", 0.4407, 0.2022, 0.3024], ["O", 0.0163, 0.6931, 0.0383], ["Tm", 0.1557, 0.7504, 0.1616], ["Be", 0.6081, 0.3076, 0.6008], ["Tm", 0.9797, 0.2062, 0.0706], ["O", 0.1081, 0.5884, 0.2868], ["Tm", 0.8871, 0.8615, 0.0662], ["Tm", 0.6348, 0.4597, 0.3947], ["Be", 0.1836, 0.3713, 0.0535], ["Be", 0.7251, 0.4477, 0.9558], ["O", 0.9485, 0.6752, 0.4301], ["Be", 0.6617, 0.7604, 0.901], ["Be", 0.4163, 0.0449, 0.8082], ["Tm", 0.4295, 0.69, 0.3432], ["O", 0.2664, 0.0424, 0.3101], ["O", 0.1615, 0.9942, 0.5089], ["O", 0.4744, 0.2202, 0.0469], ["O", 0.2997, 0.8233, 0.4258], ["Be", 0.6132, 0.4659, 0.7201], ["O", 0.7237, 0.9492, 0.1155], ["O", 0.6514, 0.1371, 0.8756], ["Be", 0.0738, 0.6059, 0.4281], ["Be", 0.1735, 0.6696, 0.6856], ["O", 0.7857, 0.8468, 0.4272], ["O", 0.1595, 0.6602, 0.538], ["O", 0.1742, 0.2187, 0.0188], ["O", 0.1894, 0.3444, 0.6445], ["Be", 0.8174, 0.7138, 0.3636], ["Be", 0.2442, 0.7704, 0.5408], ["O", 0.5585, 0.7733, 0.2332], ["Be", 0.5808, 0.207, 0.3546], ["Be", 0.228, 0.2835, 0.5186], ["O", 0.6389, 0.3078, 0.2648], ["O", 0.7018, 0.2129, 0.652], ["O", 0.2817, 0.3968, 0.1533], ["O", 0.9633, 0.4596, 0.7176], ["Tm", 0.3178, 0.0874, 0.0408], ["O", 0.123, 0.2392, 0.4165], ["Tm", 0.1843, 0.2565, 0.8226], ["O", 0.8505, 0.4943, 0.987], ["Be", 0.406, 0.2569, 0.4348], ["Be", 0.2063, 0.1157, 0.4237], ["O", 0.0911, 0.8755, 0.2984], ["Tm", 0.3861, 0.9768, 0.5412], ["Tm", 0.4625, 0.3611, 0.1763], ["O", 0.0333, 0.4486, 0.48], ["O", 0.5052, 0.0412, 0.7002], ["Be", 0.5901, 0.9191, 0.6796], ["O", 0.5207, 0.5327, 0.255], ["Be", 0.2117, 0.9234, 0.3652], ["Be", 0.0517, 0.3858, 0.6192], ["O", 0.5474, 0.2863, 0.4752], ["Be", 0.0124, 0.9976, 0.2649], ["O", 0.7933, 0.2358, 0.133], ["Be", 0.0922, 0.0178, 0.6314], ["O", 0.7723, 0.4827, 0.227], ["O", 0.0736, 0.7181, 0.7731], ["O", 0.8259, 0.684, 0.6803], ["O", 0.6254, 0.4187, 0.0494], ["Tm", 0.8367, 0.8688, 0.7514], ["O", 0.5613, 0.7105, 0.982], ["O", 0.7292, 0.6214, 0.4321], ["Tm", 0.5292, 0.2856, 0.8751], ["O", 0.2909, 0.6975, 0.929], ["O", 0.2232, 0.9073, 0.0549], ["O", 0.9584, 0.2567, 0.5969], ["O", 0.5118, 0.8298, 0.5934], ["Tm", 0.6346, 0.685, 0.5943], ["O", 0.2786, 0.5826, 0.7368], ["O", 0.8239, 0.721, 0.2122], ["Be", 0.7755, 0.2259, 0.2878], ["O", 0.3592, 0.1689, 0.8476], ["O", 0.985, 0.0267, 0.1343], ["Be", 0.414, 0.0551, 0.2877], ["O", 0.3186, 0.1683, 0.5132], ["Tm", 0.169, 0.4037, 0.3041], ["O", 0.6925, 0.4079, 0.828], ["Tm", 0.6583, 0.9244, 0.3038], ["O", 0.6269, 0.8231, 0.7828], ["Tm", 0.9779, 0.8672, 0.4642], ["Tm", 0.6412, 0.1105, 0.0713], ["O", 0.9703, 0.1964, 0.8686], ["O", 0.9569, 0.9737, 0.628]]}, "structure_after_r2scan": {"lattice_angstrom": [[11.064, -0.007, -0.008], [-0.007, 10.947, -0.033], [-0.008, -0.033, 11.054]], "sites_fractional": [["O", 0.8617, 0.2758, 0.3861], ["Be", 0.6461, 0.1036, 0.7237], ["Tm", 0.1755, 0.8601, 0.8665], ["O", 0.5425, 0.59, 0.7301], ["Be", 0.0104, 0.0617, 0.8346], ["O", 0.6971, 0.448, 0.5945], ["Tm", 0.8726, 0.5425, 0.5548], ["Tm", 0.8464, 0.3017, 0.7534], ["Tm", 0.3769, 0.4752, 0.6066], ["Tm", 0.4293, 0.7384, 0.7875], ["O", 0.2016, 0.4405, 0.9234], ["Be", 0.7187, 0.3666, 0.158], ["O", 0.4618, 0.0065, 0.1458], ["Tm", 0.423, 0.8206, 0.07], ["O", 0.7979, 0.7539, 0.9227], ["O", 0.9661, 0.9412, 0.8895], ["Be", 0.985, 0.2911, 0.4549], ["Be", 0.2506, 0.5682, 0.8792], ["O", 0.6947, 0.1149, 0.3477], ["Tm", 0.9397, 0.546, 0.1617], ["O", 0.9384, 0.0297, 0.3777], ["O", 0.3319, 0.7071, 0.1904], ["O", 0.7156, 0.9917, 0.6568], ["O", 0.4944, 0.9737, 0.3825], ["O", 0.5071, 0.361, 0.6937], ["Tm", 0.9329, 0.6144, 0.8556], ["O", 0.0476, 0.3769, 0.1415], ["O", 0.135, 0.0551, 0.7654], ["Tm", 0.8225, 0.1103, 0.5113], ["O", 0.4908, 0.5812, 0.4919], ["O", 0.3833, 0.9379, 0.8843], ["Tm", 0.6537, 0.6283, 0.1405], ["O", 0.317, 0.3796, 0.4387], ["O", 0.2698, 0.812, 0.6762], ["O", 0.442, 0.1983, 0.3031], ["O", 0.0129, 0.693, 0.0417], ["Tm", 0.1566, 0.75, 0.1632], ["Be", 0.6091, 0.3105, 0.5986], ["Tm", 0.98, 0.204, 0.0696], ["O", 0.1076, 0.5863, 0.2878], ["Tm", 0.8872, 0.8612, 0.0664], ["Tm", 0.6356, 0.4605, 0.392], ["Be", 0.1833, 0.3697, 0.053], ["Be", 0.7269, 0.4468, 0.9548], ["O", 0.948, 0.6733, 0.4283], ["Be", 0.6607, 0.7607, 0.9001], ["Be", 0.4153, 0.0497, 0.8052], ["Tm", 0.4361, 0.6995, 0.3442], ["O", 0.2692, 0.0378, 0.3184], ["O", 0.1603, 0.9937, 0.5134], ["O", 0.472, 0.2221, 0.044], ["O", 0.2965, 0.8205, 0.4303], ["Be", 0.6149, 0.4683, 0.7182], ["O", 0.7236, 0.9518, 0.1108], ["O", 0.6518, 0.1423, 0.8736], ["Be", 0.0729, 0.6037, 0.4283], ["Be", 0.1785, 0.6689, 0.689], ["O", 0.784, 0.8454, 0.4336], ["O", 0.1555, 0.6598, 0.5415], ["O", 0.1728, 0.2182, 0.0155], ["O", 0.1886, 0.3461, 0.6425], ["Be", 0.8174, 0.714, 0.3655], ["Be", 0.2412, 0.7692, 0.5441], ["O", 0.561, 0.7756, 0.2248], ["Be", 0.5807, 0.2073, 0.353], ["Be", 0.2279, 0.2848, 0.5178], ["O", 0.6372, 0.3062, 0.2615], ["O", 0.7015, 0.2152, 0.6495], ["O", 0.28, 0.3925, 0.1539], ["O", 0.9635, 0.4588, 0.7183], ["Tm", 0.3188, 0.0873, 0.0336], ["O", 0.1226, 0.2364, 0.4183], ["Tm", 0.1834, 0.2587, 0.8206], ["O", 0.8518, 0.4919, 0.9876], ["Be", 0.406, 0.256, 0.434], ["Be", 0.2067, 0.1137, 0.428], ["O", 0.0911, 0.8745, 0.3019], ["Tm", 0.3874, 0.976, 0.5364], ["Tm", 0.4607, 0.3603, 0.1773], ["O", 0.033, 0.4472, 0.48], ["O", 0.505, 0.044, 0.6995], ["Be", 0.5887, 0.9214, 0.681], ["O", 0.5215, 0.5354, 0.2526], ["Be", 0.2105, 0.9203, 0.3693], ["Be", 0.0511, 0.3859, 0.6189], ["O", 0.5476, 0.2878, 0.4733], ["Be", 0.012, 0.9948, 0.2684], ["O", 0.7941, 0.2354, 0.1341], ["Be", 0.0911, 0.0187, 0.6341], ["O", 0.7702, 0.4829, 0.2248], ["O", 0.0806, 0.7094, 0.7817], ["O", 0.8298, 0.6873, 0.6804], ["O", 0.6271, 0.415, 0.0467], ["Tm", 0.8327, 0.8721, 0.754], ["O", 0.5595, 0.71, 0.9775], ["O", 0.7308, 0.6209, 0.4312], ["Tm", 0.5305, 0.2918, 0.8752], ["O", 0.2942, 0.6985, 0.9315], ["O", 0.223, 0.906, 0.0548], ["O", 0.9568, 0.2557, 0.5966], ["O", 0.5109, 0.8311, 0.5954], ["Tm", 0.6371, 0.6882, 0.5921], ["O", 0.284, 0.5808, 0.7385], ["O", 0.8215, 0.7256, 0.2147], ["Be", 0.7754, 0.2246, 0.2874], ["O", 0.3583, 0.1741, 0.8438], ["O", 0.9855, 0.025, 0.1385], ["Be", 0.4148, 0.0497, 0.2856], ["O", 0.3194, 0.1693, 0.5143], ["Tm", 0.1663, 0.4001, 0.3038], ["O", 0.6946, 0.4129, 0.826], ["Tm", 0.666, 0.9218, 0.2999], ["O", 0.627, 0.8269, 0.7842], ["Tm", 0.9783, 0.8646, 0.4684], ["Tm", 0.6391, 0.1138, 0.0705], ["O", 0.9685, 0.1952, 0.8678], ["O", 0.9562, 0.9744, 0.6318]]}, "run_times": ["r²SCAN and HSE06 on the channel's crystal in our DFT code (4 atoms): 11 s on 16 vCPUs (Intel Xeon).", "melt, quench and vibrations of the glass with PET-MAD, 6 runs (117 atoms): 2,082 to 2,470 s each on 4 vCPUs (AMD EPYC).", "r²SCAN relaxation of the glass in our DFT code, 6 runs (117 atoms): 96 to 357 s each on 16 vCPUs (AMD EPYC, Intel Xeon).", "levels of the glass in our DFT code, once with HSE06 and twice with dielectric-dependent PBE0, 6 runs (117 atoms): 217 to 625 s each on 16 vCPUs (AMD EPYC, Intel Xeon).", "melt and quench of the insulator on the channel with PET-MAD, 10 runs (303 atoms): 866 to 1,833 s each on 16 vCPUs (AMD EPYC, Intel Xeon).", "r²SCAN relaxation of the stack in our DFT code, 10 runs (393 atoms): 395 to 1,281 s each on 16 vCPUs (AMD EPYC, Intel Xeon)."]}